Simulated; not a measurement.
{"formula": "HfF4", "space_group": "P2_1/c", "property": "relaxed structure and formation energy", "method": {"name": "r²SCAN", "program": "dft", "known_error": "On oxides and halides in our tests, it missed measured formation enthalpies by 0.07 eV per atom and volumes by 1% on average. Its competing phases and elements may have used any of our builds. Put on one zero, their energies agreed within 0.13 meV per atom in nine of ten, but about one magnetic run in fifty ended in another state."}, "notes": ["A learned potential took the relaxation's first steps, and DFT finished it. No distortion of lower symmetry was looked for, except any that an order of spins or orbitals brings, so the crystal may be unstable against one.", "The values with spin–orbit coupling rest on a further run, with no atom moved. All the others leave it out.", "The hull is built from a list of measured and predicted phases of these elements, in the same method. Most of those were relaxed by a learned potential and then loosely by DFT, which in a few left the potential's cell as it was.", "In our tests the cohesive energies of 22 transition metals missed by 0.4 eV per atom on average, and a compound carries its elements' errors in proportion.", "A label such as F1 counts that element's sites, in the structure's order.", "The formation energy is relative to hcp Hf and F₂ molecules.", "The gap of a halide in r²SCAN is typically 25 to 35% too narrow, by our tests."], "structure": {"cell": {"a": 5.556, "b": 5.564, "c": 7.927, "beta": 105.87}, "sites": [["Hf", "4e", 0.2117, 0.1664, 0.1704], ["F", "4e", 0.0056, 0.0396, 0.7086], ["F", "4e", 0.1415, 0.6578, 0.5212], ["F", "4e", 0.313, 0.2397, 0.452], ["F", "4e", 0.4823, 0.0432, 0.7348]], "relaxed_in": "r²SCAN", "before_relaxation": {"source": "a guess, made by putting other elements into another crystal's structure, and relaxing or resizing it with learned potentials", "space_group": "P2_1/c", "cell": {"a": 5.553, "b": 5.579, "c": 7.928, "beta": 105.92}, "sites": [["Hf", "4e", 0.2114, 0.1659, 0.1704], ["F", "4e", 0.006, 0.0397, 0.7083], ["F", "4e", 0.1416, 0.6576, 0.5209], ["F", "4e", 0.3123, 0.2415, 0.4513], ["F", "4e", 0.4848, 0.0474, 0.7335]]}}, "values": {"formation_energy_eV_per_atom": -4.076, "energy_above_hull_meV_per_atom": 0, "cohesive_energy_eV_per_atom": 6.05, "band_gap_eV": 7.12, "gap_is_direct": false, "least_direct_gap_eV": 7.14, "density_g_per_cm3": 7.17, "volume_Å3_per_atom": 11.78, "magnetic_order": "none", "formation_energy_with_spin_orbit_eV_per_atom": -4.071, "band_gap_with_spin_orbit_eV": 7.07, "least_direct_gap_with_spin_orbit_eV": 7.11, "dimensions_of_bonding": 3, "is_polar": false, "nearest_neighbours_Å": {"Hf–F": 2.03}, "neighbours": {"Hf": "8 F at 2.03 to 2.19 Å", "F1": "2 Hf at 2.07 and 2.08 Å (157° apart)", "F2": "2 Hf at 2.13 Å (114° apart)", "F3": "2 Hf at 2.03 and 2.19 Å (150° apart)", "F4": "2 Hf at 2.03 and 2.17 Å (166° apart)"}, "shortest_distances_of_other_pairs_Å": {"Hf–Hf": 3.58}, "lowest_mixture_of_other_formulas": [{"formula": "F2", "space_group": "C2/c", "share_of_atoms": 0.8, "formation_energy_eV_per_atom": -0.048, "structure_is_from": "the Materials Project"}, {"formula": "Hf", "share_of_atoms": 0.2}], "energy_above_that_mixture_meV_per_atom": -4037}, "measured": ["Measured on HfF4 (C2/c): cohesive energy 5.97 eV per atom (heats of formation).", "Measured on HfF4 (monoclinic, C2/c): density 7.13 g/cm³.", "Measured on HfF4 (monoclinic, C2/c): density 7.1 g/cm³ (298 K).", "Measured on HfF4 (monoclinic, C2/c): formation enthalpy -461.4 kcal/mol (298 K).", "Measured on HfF4 (C2/c): formation enthalpy -4.001 eV/atom (298 K, fluorine bomb calorimetry).", "Measured on HfF4 (C2/c): volume 11.89 Å³/atom (diffraction)."], "notes_on_the_results": {"notes": ["Through its 8 F, Hf shares an edge with 1 Hf, and corners with 6 Hf.", "Another structure of this formula, one built by analogy with a form of ZrF₄, in space group P4_2/m, is level with the crystal, and has nearly the same volume.", "Another structure of this formula, a measured one (COD 1539700) in space group C2/c, lies 6 meV per atom above the crystal.", "The relaxed crystal is itself among the listed phases, one built by analogy with a form of ZrF₄.", "No moments survive from a start with parallel spins.", "The band gap is indirect, from the zone-boundary point k = (0, 0.5, 0.5) to Γ. The least direct gap lies at Γ. Here k is in the reciprocal axes of the conventional cell."]}, "run_times": {"relaxation_and_ground_state": ["The learned potential PET-MAD, first guess at the structure, which DFT may not use (20 atoms): 16 s on 4 vCPUs (AMD EPYC).", "r²SCAN single point, 2 runs (20 atoms): 7 s (24 k-points) and 21 s (40 k-points, spin-polarised) on 4 vCPUs (AMD EPYC).", "r²SCAN single point (20 atoms, 180 k-points): 11 s on 16 vCPUs (AMD EPYC).", "r²SCAN relaxation (20 atoms, 40 k-points, 5 steps): 8 s on 16 vCPUs (AMD EPYC).", "r²SCAN single point with band energies, 2 runs (20 atoms, 40 k-points): 8 s (bands at 37 k-points) and 13 s (bands at 98 k-points) on 16 vCPUs (AMD EPYC).", "r²SCAN+SOC single point with band energies (20 atoms, 24 k-points, bands at 14 k-points): 14 s on 16 vCPUs (AMD EPYC).", "Together these used 17 vCPU-minutes."]}}